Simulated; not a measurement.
{"formula": "Fe5Co", "space_group": "P-1", "property": "electric field gradients and quadrupole couplings", "method": {"name": "r²SCAN", "program": "dft", "known_error": "In our tests on 74 crystals, none a known magnet or with a U, 83 quadrupole couplings lay typically 10% from the measured ones, but small ones can be far off, and in four salts with nearly degenerate d orbitals Fe's Mössbauer splittings were mostly 1.6 to 3 times too large."}, "notes": ["The gradients are for atoms at rest. Vzz is the tensor's principal value of largest size. A coupling is the size of eQVzz/h, for the isotope's tabulated quadrupole moment Q (Stone, IAEA, INDC(NDS)-0833, 2021). A site's number counts its element's sites in the structure's order.", "The gradients are those of the magnetic state, whose order, uneven filling of the orbitals or slight distortion can give a site a gradient or an asymmetry that the structure's symmetry forbids. Where it makes a site's atoms differ, the largest is given. An NQR line leaves out the hyperfine field of that order, which would split it.", "The remaining notes are on the crystal's structure and ground state.", "r²SCAN puts the magnetic metals Cr, Fe and Co too low in energy beside many of their compounds, so one that has been made can seem unstable, most of all where that element is among its competing phases.", "r²SCAN can give a metal moments that are too large, or that the real one lacks, and can choose the wrong order."], "caution": "Some of these results are doubtful; see the notes after them.", "values": {"sites": {"Fe1": {"Vzz_1e21_V_per_m2": -1.85, "asymmetry": 0.95}, "Fe2": {"Vzz_1e21_V_per_m2": -1.32, "asymmetry": 0.72}, "Fe3": {"Vzz_1e21_V_per_m2": -1.14, "asymmetry": 0.58}, "Co": {"Vzz_1e21_V_per_m2": 2.25, "asymmetry": 0.22, "Vzz_axis": "along a (towards a neighbouring Co)", "isotope": "59Co", "quadrupole_coupling_size_MHz": 22.9, "highest_NQR_line_MHz": 4.87}}}, "structure": {"cell": {"a": 2.48, "b": 4.712, "c": 6.185, "alpha": 78.11, "beta": 82.28, "gamma": 79.74}, "sites": [["Fe", "1a", 0, 0, 0], ["Fe", "2i", 0.1727, 0.1679, 0.3312], ["Fe", "2i", 0.3393, 0.3335, 0.6679], ["Co", "1e", 0.5, 0.5, 0]], "relaxed_in": "r²SCAN", "starting_structure": "a calculated one from the Alexandria database"}, "ground_state": {"method": "r²SCAN", "program": "dft", "energy_above_hull_meV_per_atom": 21, "magnetic_order": "ferromagnetic"}, "notes_on_the_results": {"notes": ["By Löwdin's projections, Co's d orbitals hold 7.74 electrons, and dxy + dx²−y² − (dxz + dyz)/2 − dz² is +0.07, with z along the axis of Vzz. These counts move charge from anions to cations, so they compare only between sites with like neighbours, and to about 0.03 electron. A positive imbalance makes Vzz more positive, but uneven p orbitals, which aren't counted, often outweigh it.", "At Fe1, Fe2 and Fe3, a coarser mesh of k-points may change the gradient by up to a quarter, or by 0.04 × 10²¹ V/m² where it is small.", "Where the asymmetry is near 1, Vzz's sign and axis say little.", "The remaining notes are on the crystal's structure and ground state.", "Another structure of this formula, one from Alexandria in space group Cmmm, lies 16 meV per atom below the crystal."]}, "run_times": {"this_property": ["r²SCAN single point with electric field gradients, 2 runs (6 atoms, spin-polarised): 2.1 min (2,912 k-points) and 4.2 min (5,880 k-points) on 16 vCPUs (AMD EPYC).", "r²SCAN single point (6 atoms, 1,320 k-points, spin-polarised): 90 s on 16 vCPUs (AMD EPYC).", "Together these used 2.1 vCPU-hours."]}}